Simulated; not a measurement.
{"formula": "TiCo6Sn6", "space_group": "P6/mmm", "property": "electric field gradients and quadrupole couplings", "method": {"name": "r²SCAN", "program": "dft", "known_error": "In our tests on 74 crystals, none a known magnet or with a U, 83 quadrupole couplings lay typically 10% from the measured ones, but small ones can be far off, and in four salts with nearly degenerate d orbitals Fe's Mössbauer splittings were mostly 1.6 to 3 times too large."}, "notes": ["The gradients are for atoms at rest. Vzz is the tensor's principal value of largest size. A coupling is the size of eQVzz/h, for the isotope's tabulated quadrupole moment Q (Stone, IAEA, INDC(NDS)-0833, 2021). A site's number counts its element's sites in the structure's order.", "Spin–orbit coupling is left out, which can move the gradients at and beside Sn. In our tests it moved some heavy elements' by next to nothing, and Bi's in Bi₂Se₃ by over half.", "The gradients are those of the magnetic state, whose order, uneven filling of the orbitals or slight distortion can give a site a gradient or an asymmetry that the structure's symmetry forbids. Where it makes a site's atoms differ, the largest is given. An NQR line leaves out the hyperfine field of that order, which would split it.", "The remaining notes are on the crystal's structure and ground state.", "r²SCAN puts the magnetic metals Cr, Fe and Co too low in energy beside many of their compounds, so one that has been made can seem unstable, most of all where that element is among its competing phases. r²SCAN puts grey tin, the reference for Sn, about 0.1 eV per atom too far below white tin, the metal (against the real difference in Mehl et al., arXiv:2010.07168). So a metal's formation energy can be about 0.1 eV too high for each Sn atom, as our fit to measured intermetallics also finds, with a wide scatter. That changes its energy above the hull only where elemental Sn is a competing phase.", "r²SCAN can give a metal moments that are too large, or that the real one lacks, and can choose the wrong order."], "caution": "Some of these results are doubtful; see the notes after them.", "structure": {"cell": {"a": 5.3, "c": 8.545}, "sites": [["Ti", "1a", 0, 0, 0], ["Co", "6i", 0.5, 0, 0.2479], ["Sn", "2c", "1/3", "2/3", 0], ["Sn", "2d", "1/3", "2/3", 0.5], ["Sn", "2e", 0, 0, 0.3272]], "relaxed_in": "r²SCAN", "starting_structure": "a guess, made by putting other elements into a known structure and scaling its cell"}, "values": {"sites": {"Ti": {"Vzz_1e21_V_per_m2": -0.18, "asymmetry": 0.0, "isotope": "49Ti", "quadrupole_coupling_size_MHz": 1.08, "highest_NQR_line_MHz": 0.231}, "Co": {"Vzz_1e21_V_per_m2": 5.65, "asymmetry": 0.58, "Vzz_axis": "at right angles to c", "isotope": "59Co", "quadrupole_coupling_size_MHz": 57.4, "highest_NQR_line_MHz": 11.9}, "Sn1": {"Vzz_1e21_V_per_m2": -14.3, "asymmetry": 0.0}, "Sn2": {"Vzz_1e21_V_per_m2": -19.7, "asymmetry": 0.0}, "Sn3": {"Vzz_1e21_V_per_m2": -3.88, "asymmetry": 0.0}}}, "ground_state": {"method": "r²SCAN", "program": "dft", "energy_above_hull_meV_per_atom": 159, "magnetic_order": "antiferromagnetic"}, "notes_on_the_results": {"notes": ["By Löwdin's projections, Co's d orbitals hold 7.95 electrons, and dxy + dx²−y² − (dxz + dyz)/2 − dz² is +0.17, with z along the axis of Vzz. These counts move charge from anions to cations, so they compare only between sites with like neighbours, and to about 0.03 electron. A positive imbalance makes Vzz more positive, but uneven p orbitals, which aren't counted, often outweigh it.", "At Ti, Sn1, Sn2 and Sn3, a coarser mesh of k-points may change the gradient by up to a quarter, or by 0.04 × 10²¹ V/m² where it is small."]}, "run_times": {"this_property": ["r²SCAN single point with electric field gradients, 2 runs (26 atoms, spin-polarised): 34 s (192 k-points) and 40 s (300 k-points) on 16 vCPUs (AMD EPYC).", "r²SCAN single point (26 atoms, 300 k-points, spin-polarised): 45 s on 16 vCPUs (AMD EPYC).", "Together these used 32 vCPU-minutes."]}}